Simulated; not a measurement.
{"formula": "Mg4ZnSe5", "space_group": "R3m", "property": "band gap under pressure", "method": {"name": "r²SCAN+rVV10, from cells of slightly less and more volume with the shape and atoms relaxed, at 0 K", "program": "dft", "known_error": "In our tests of r²SCAN on nine mostly stiff crystals without moments, the gap's dE/d ln V was on average 1.0 eV from the measured one and its dE/dP 7 meV per GPa, though a soft crystal's error per GPa can be many times that."}, "notes": ["The remaining notes are on the crystal's structure and ground state.", "The gap in r²SCAN+rVV10 is typically 20 to 30% too narrow, by our tests."], "values": {"gap_slope_with_pressure_meV_per_GPa": 71.0, "gap_slope_with_log_volume_eV": -3.8, "least_direct_gap_slope_with_log_volume_eV": -3.8, "hydrostatic_bulk_modulus_GPa": 53.5}, "structure": {"cell": {"a": 4.146, "c": 50.948}, "sites": [["Mg", "3a", 0, 0, 0], ["Mg", "3a", 0, 0, 0.1979], ["Mg", "3a", 0, 0, 0.4011], ["Mg", "3a", 0, 0, 0.5989], ["Zn", "3a", 0, 0, 0.7994], ["Se", "3a", 0, 0, 0.1475], ["Se", "3a", 0, 0, 0.3508], ["Se", "3a", 0, 0, 0.5486], ["Se", "3a", 0, 0, 0.7514], ["Se", "3a", 0, 0, 0.9497]], "relaxed_in": "r²SCAN+rVV10", "starting_structure": "a calculated one from the Alexandria database"}, "ground_state": {"method": "r²SCAN+rVV10", "program": "dft", "energy_above_hull_meV_per_atom": 30, "band_gap_eV": 2.54, "magnetic_order": "none"}, "notes_on_the_results": {"notes": ["With 2% less and more volume (steps of 0.02 in ln V), and the shape and atoms relaxed, the pressure changes by +1.11 and −1.03 GPa, which is a bulk modulus of 53.5 GPa. Each 1% of volume changes a by 0.34% and c by 0.32%.", "The r²SCAN+rVV10 gap changes by +76 meV when squeezed and by −76 meV when stretched, so dE/d ln V is −3.80 eV and dE/dP is 71.0 meV per GPa.", "The gap stays direct, so the least direct gap has nearly the same slope."]}, "run_times": {"this_property": ["r²SCAN+rVV10 relaxation in a fixed cell, 5 runs (10 atoms, 196 k-points): from 13 s (1 step) to 53 s (5 steps) on 16 vCPUs (AMD EPYC), summing to 2.3 min.", "r²SCAN+rVV10 single point with band energies, 3 runs (10 atoms, 49 k-points, bands at 19 k-points): 23 to 24 s each on 4 vCPUs (AMD EPYC), summing to 70 s.", "Together these used 41 vCPU-minutes."]}}